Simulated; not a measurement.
{"formula": "YSc2In3Se6", "space_group": "C2/m", "property": "large polarons", "method": {"name": "r²SCAN+rVV10, by Fröhlich's model and Feynman's solution of it, from the band masses, the Born charges and the vibrations at Γ, with the response to a field in r²SCAN", "program": "our DFT code", "known_error": "In our tests on six simple semiconductors and halides, the electrons' coupling lay within 20% of the value that follows from measurements in five (listed by Devreese, arXiv:cond-mat/0004497) and was half of it in CuCl (whose measured phonon we took from memory), and holes, edges of d or f bands and compounds of Pb, Bi or Po weren't tested."}, "notes": ["Spin–orbit coupling is left out. Where an edge is made of the levels of In or Se, other than s levels, it can change that carrier's mass severalfold, and the other values change with the mass.", "Masses are in electron masses, at the polar phonons' energy from each band edge, and α is the Fröhlich coupling. The model leaves out short-range forces, which can trap a carrier whatever its α.", "Here k is in the reciprocal vectors of the cell that is given."], "caution": "Some of these results are doubtful; see the notes after them.", "structure": {"cell": {"a": 6.879, "b": 11.895, "c": 7.959, "beta": 106.67}, "sites": [["Y", "2a", 0, 0, 0], ["Sc", "4g", 0, 0.3332, 0], ["In", "2d", 0, 0.5, 0.5], ["In", "4h", 0, 0.1625, 0.5], ["Se", "4i", 0.2799, 0, 0.7994], ["Se", "8j", 0.2414, 0.1733, 0.2053]], "relaxed_in": "r²SCAN+rVV10", "starting_structure": "a calculated one from the Alexandria database"}, "values": {"electron_frohlich_coupling": null, "electron_polaron_binding_meV": null, "electron_polaron_mass_m_e": null, "hole_frohlich_coupling": 0.952, "hole_polaron_binding_meV": 19, "hole_polaron_mass_m_e": 0.25, "mean_longitudinal_polar_phonon_meV": 20}, "ground_state": {"method": "r²SCAN+rVV10", "program": "our DFT code", "energy_above_hull_meV_per_atom": 40, "magnetic_order": "none"}, "repeats": [{"of": "large polarons", "report": ["Where the record gives no value, any figure that this repeat has for it isn't a value either.", "Large polarons: not repeated. In r²SCAN+rVV10 the least direct gap is only 0.94 eV, and under 1 eV VASP's response needs more k-points than we give it time for."]}], "notes_on_the_results": {"notes": ["ε∞ is 10.06 and ε₀ is 37.7, and 1/ε∞ − 1/ε₀, as a mean over directions, is 0.0725. The longitudinal polar modes that screen most lie between 9 and 34 meV. One mean stands for them only roughly.", "Electrons, at the zone-boundary point k = (0, 1, 0.5): the conductivity mass is 0.74, and α uses ⟨√m⟩² = 0.88. Summed over the polar modes, α is 1.83, and with a mean phonon of 20 meV the length √(ħ/2mω) is 14.8 Å. The polaron is bound by 37.4 meV, and its mass is 1.1. With the band's anisotropy, the coupling is taken to add to the polaron's mass as α = 2.20 would in a round band. By direction and band, the masses run from about 0.44 to 3.5 or more, so one mass stands for them only roughly. None of these numbers for the electrons counts as a value, since in r²SCAN+rVV10 another valley at the zone-boundary point k = (0.5, 0.5, 0), or a flat stretch of the band, lies within 0.05 eV of their edge, and the model leaves that out.", "Holes, at the zone-boundary point k = (0, 0, 0.5): the conductivity mass is 0.21, and α uses ⟨√m⟩² = 0.23. Summed over the polar modes, α is 0.95, and with a mean phonon of 20 meV the length √(ħ/2mω) is 28.4 Å. The polaron is bound by 19.4 meV, and its mass is 0.25. With the band's anisotropy, the coupling is taken to add to the polaron's mass as α = 1.09 would in a round band. By direction and band, the masses run from about 0.11 to 0.39 or more, so one mass stands for them only roughly.", "With so narrow a calculated gap, ε∞ and a light band's mass can be far off, and the polarons' values with them.", "The remaining notes are on the crystal's structure and ground state.", "In r²SCAN+rVV10, a gap as narrow as this crystal's is often half the real one, or less."]}, "run_times": {"this_property": ["Our DFT code, r²SCAN+rVV10 finite-difference Γ-point phonons with their ground state (12 atoms, 84 k-points): 2.5 min on 16 vCPUs (AMD EPYC).", "Our DFT code, r²SCAN DFPT permittivity and Born charges with their ground state (12 atoms, 84 k-points, 525-point k-mesh for the density and further k-points of its own for the field's response): 4.2 min on 16 vCPUs (AMD EPYC).", "Our DFT code, r²SCAN+rVV10 single point with band energies, 5 runs (12 atoms, 84 k-points): from 8 s (bands at 22 k-points) to 16 s (bands at 105 k-points) on 16 vCPUs (AMD EPYC), summing to 58 s.", "Together these used 2.0 vCPU-hours."]}}